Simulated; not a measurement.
{"formula": "LiSmGe", "space_group": "P-62m", "property": "surface energy and work function", "of": {"face": "(1 1 -2 1)", "terminations": ["half a plane of Li, with 2 Ge at 1.29 Å beneath it as cut", "half a plane of Li, with Ge at 0.10 Å beneath it as cut"]}, "method": {"name": "r²SCAN on a slab", "program": "our DFT code", "known_error": "In our r²SCAN tests, work functions were 0.2 eV too low on average and up to 0.7 (37 faces of 16 crystals), and five elements' mean surface energies within 21% of measurement; compounds' are untested."}, "notes": ["The surface stress is rough: in our test on one face of a metal, it went from 0.8 to 1.9 N/m with the mesh and the thickness.", "The cut leaves half of one plane on each side, and a face that ends in a whole plane can have very different values.", "The cut breaks 14.3 Li–Sm (3.31 to 3.39 Å), 10.0 Sm–Ge (3.03 to 3.05 Å), 8.6 Li–Ge (2.73 to 2.84 Å), 5.7 Sm–Sm (3.74 Å) and 1.4 Li–Li (2.90 Å) bonds per nm², for the two new faces together.", "The slab's two sides differ, so its energy and stress are their means, and any pair of numbers is in the order of the terminations.", "The slab is bare and stoichiometric. A learned potential (PET-OMat) chose its cut and starting positions, from which r²SCAN relaxed it, with its middle held. A reconstruction may have been missed, and no other thickness was tried.", "The remaining notes are on the crystal's structure and ground state.", "Sm is calculated as trivalent, with its 4f electrons held in the core, so their moment and levels are left out. Its PAW file is pslibrary's, regenerated with an added f projector that was set by agreement with VASP."], "caution": "Some of these results are doubtful; see the notes after them.", "structure": {"cell": {"a": 7.214, "c": 4.303}, "sites": [["Li", "3f", 0.2325, 0, 0], ["Sm", "3g", 0.5806, 0, 0.5], ["Ge", "1b", 0, 0, 0.5], ["Ge", "2c", "1/3", "2/3", 0]], "relaxed_in": "r²SCAN", "starting_structure": "a calculated one from the Materials Project", "slab": {"atoms": 72, "thickness_A": 11.1, "surface_cell": {"a": 8.4, "b": 16.8, "gamma": 83.9}}}, "values": {"mean_surface_energy_J_per_m2": 1.09, "work_function_eV": [3.3, 3.14], "mean_tensile_surface_stress_averaged_over_directions_N_per_m": 0.2, "outer_atoms_move_out_from_slab_middle_A": [{"Li": 0.07}, {"Li": -0.04}]}, "ground_state": {"method": "r²SCAN", "program": "our DFT code", "energy_above_hull_meV_per_atom": 0, "magnetic_order_without_4f_moments": "none"}, "notes_on_the_results": {"notes": ["Relaxing forms new Li–Ge bonds of 2.60 Å in place of severed ones.", "It moves Li atoms by up to 6.4 Å, so the values are of a face that has rearranged, and may no longer end as it was cut.", "The slab has a gap of 0.18 eV, at whose middle the Fermi level is taken.", "Another cut of this face gives 1.09 J/m², as the mean of its two sides.", "The remaining notes are on the crystal's structure and ground state.", "The ground state's bands, in r²SCAN, touch or overlap only slightly, and that functional can close a real gap."]}, "run_times": {"this_property": ["The learned potential PET-OMat, first guess at the structure, which DFT may not use (9 atoms): 6 s on 4 vCPUs (Intel Xeon).", "The learned potential PET-OMat, screening and relaxations of candidate slabs, 3 runs (at most 112 atoms): from 21 s (1 face) to 2.6 min (11 faces) on 16 vCPUs, summing to 3.7 min.", "Our DFT code, r²SCAN relaxation in a fixed cell, 6 runs (cell with vacuum): from 21 s (27 atoms, 25 k-points, 5 steps) to 15 min (72 atoms, 15 k-points, 21 steps) on 16 vCPUs (AMD EPYC), summing to 19 min.", "Our DFT code, r²SCAN single point, 7 runs: from 48 s (27 atoms, 104 k-points, cell with vacuum) to 3.9 min (72 atoms, 28 k-points, cell with vacuum) on 16 vCPUs (AMD EPYC), summing to 11 min.", "Our DFT code, r²SCAN single point, 3 runs (9 atoms): from 28 s (1,024 k-points) to 86 s (1,176 k-points) on 4 vCPUs (AMD EPYC), summing to 3.2 min.", "Our DFT code, r²SCAN single point with band energies, 2 runs (cell with vacuum): 66 s (36 atoms, 49 k-points, bands at 13 k-points) and 6.5 min (72 atoms, 28 k-points, bands at 17 k-points) on 16 vCPUs (AMD EPYC).", "Together these used 11 vCPU-hours.", "These runs were for 6 cuts of its faces together."]}}